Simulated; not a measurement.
{"formula": "NiPd5Pt6", "space_group": "Immm", "property": "Bader charges", "method": {"name": "r²SCAN, with Bader's analysis of the density", "program": "our DFT code", "known_error": "In our tests on over 100 crystals, our DFT code's and VASP's mean charges of an element differed by 0.01 e in the median, and by about 0.3 e at most, in perchlorates, where our DFT code's match a calculation with all the electrons."}, "notes": ["A Bader charge is not an oxidation state: in a salt it's usually smaller, and in an alloy it also counts how the atoms share the space.", "Our own script averages the atoms' charges, and gives any maximum of the density on a bond between two like atoms of a non-metal or metalloid to those atoms.", "Electrons between the atoms, as in an electride, count as an atom's unless the density has a maximum there.", "The values leave out spin–orbit coupling.", "The remaining notes are on the crystal's structure and ground state.", "r²SCAN can give a metal moments that are too large, or that the real one lacks, and can choose the wrong order."], "caution": "The crystal's structure or ground state is in some doubt; see the notes after the results.", "values": {"mean_charges_e": {"Ni": 0.54, "Pd": 0.12, "Pt": -0.19}, "mean_basin_volumes_Å3": {"Ni": 10.2, "Pd": 13.9, "Pt": 16.4}}, "structure": {"cell": {"a": 3.882, "b": 7.824, "c": 11.711}, "sites": [["Ni", "2a", 0, 0, 0], ["Pd", "2d", 0.5, 0, 0.5], ["Pd", "4i", 0, 0, 0.3358], ["Pd", "4j", 0.5, 0, 0.1657], ["Pt", "4h", 0, 0.2594, 0.5], ["Pt", "8l", 0, 0.2459, 0.1647]], "relaxed_in": "r²SCAN", "starting_structure": "a calculated one from the Alexandria database"}, "ground_state": {"method": "r²SCAN", "program": "our DFT code", "energy_above_hull_meV_per_atom": 17, "magnetic_order": "ferromagnetic", "kind_of_order_is_decided_in_this_method": false}, "notes_on_the_results": {"notes": ["The remaining notes are on the crystal's structure and ground state.", "A distortion to a lower symmetry shifts atoms by up to 0.01 Å, which is averaged out in the structure that is given."]}, "run_times": {"this_property": ["Our DFT code, r²SCAN single point with Bader charges (48 atoms, 160 k-points, spin-polarised): 25 min on 16 vCPUs (AMD EPYC)."]}}